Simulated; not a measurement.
{"case": "H as an interstitial at the interface of Al₀.₂₅Ga₀.₇₅N on GaN(0001)", "method": "The results below are calculated by density functional theory, and not measured. Each follows the name of its functional. The learned potential PET-MAD relaxed 134 starting structures. From its lowest, the roomiest holes and displacements of the best, r²SCAN in our DFT code (PAW, 500 eV, Gaussian smearing of 0.1 eV) relaxed 35 to 0.02 eV/Å on a shifted 4×4 k-mesh, and gave the listed sites' values on 10×10. The cell keeps the clean superlattice's size. HSE06, also in our DFT code, ran on the whole cell at r²SCAN's structures. Its value is its difference from r²SCAN on 4×4, added to r²SCAN's. Taking that on 3×3 instead moves the energies and shifts that are given by up to 0.02 eV. Band edges are the bulk crystal's in the same functional, placed in the cell by the potential at its atoms. A site has spin only where a moment is given, but HSE06 also allows it on the others that have no wide gap. Nothing has spin–orbit coupling.", "check_against_measurements": "Eight partition energies, of B, P and As between Si or Ge and SiGe and of Be and Zn at junctions on GaAs and InP, were compared with values worked out from measured concentrations, after scaling to the measured alloy where that differed. r²SCAN had the preferred side right in all eight and missed them by 0.05 eV (root mean square), and HSE06 by 0.07 eV, against 0.12 eV for guessing no preference. Arsenic was tested only against Ge, and the values on Si are means over two ordered alloys, of which that with 25% Ge gave P no preference. No measurement tested the segregation energies to the interface itself, the shifts, the offsets, any interstitial, any other dopant or host, or any other sort of junction.", "numerical_checks": "In 13 cases at such junctions, r²SCAN single points in VASP came within 0.02 eV of our DFT code's for one segregation energy each and any shift, and a finer k-mesh moved those by up to 0.02 eV. A longer search found no lower site for that energy. In eight more, with Li, Na, Cu, Br, Tl, Pb, Sc and Cd, r²SCAN in VASP came within 0.03 eV.", "limits": "This is one ordered interface at 0 K, with one dopant atom in each cell. It has no steps, dislocations, vacancies, clusters or second phases, which can dominate a real sample, and nothing tests whether so much of the dopant would dissolve.", "interface": "Calculated figures here are r²SCAN's, unless another method is named. The cell is a coherent (0001) superlattice of 23 Å of GaN and 23 Å of Al₀.₂₅Ga₀.₇₅N, in the wurtzite structure, at r²SCAN's lattice constant of GaN (a = 3.183 Å). The Al₀.₂₅Ga₀.₇₅N is stretched by 0.7% in the plane. The Al₀.₂₅Ga₀.₇₅N is an ordered stand-in for the random alloy, in which every N has one Al and three Ga neighbours. The two interfaces have opposite polarisation charges, and the doped one, in the cell's middle, has the Al₀.₂₅Ga₀.₇₅N on the Ga-polar face. In the clean cell no carriers screen those charges, so an electron's energy changes by −0.09 eV/nm upwards through the GaN and by +0.09 through the Al₀.₂₅Ga₀.₇₅N. These fields depend on the layers' thicknesses, and a dopant's carriers can screen them. The atoms and the period were relaxed in r²SCAN from the ideal lattice's sites. No intermixed or stepped interface was tried, and there are no dislocations.", "definitions": "The segregation energy is that of the cell with H on the lowest site found at the interface, less that with it on the lowest found in one side's interior, both as an interstitial. It is negative where the dopant prefers the interface, which reaches from about 2.6 Å under the boundary to 2.6 Å over it. The boundary is the height at which GaN, below, meets Al₀.₂₅Ga₀.₇₅N. The energies in sites count from that lowest site at the interface. Every cell is neutral and has one dopant, so in an interior too the dopants form a sheet. Its carriers can pass to the other side, 1 to 2 nm away, so that reference isn't a bulk crystal's at a set Fermi level. The shift is the rise that the dopant gives to the bands of Al₀.₂₅Ga₀.₇₅N against those of GaN, from the electrostatic potential at each side's deep atoms, followed along its slope to the boundary. Only one of the cell's two interfaces is doped. An offset is the edge of Al₀.₂₅Ga₀.₇₅N less that of GaN. It wasn't tried in place of N, Ga or Al, where it may lie lower.", "warnings": ["There is no value at a lower density, so how far the results are from a lone dopant's is untested.", "Some of these results are doubtful; see the notes after them."], "dopant_density_in_1e14_per_cm2": 2.85, "segregation_energy_eV": {"from the interior of GaN": {"r2SCAN": 0.0, "HSE06": 0.0}, "from the interior of Al₀.₂₅Ga₀.₇₅N": {"r2SCAN": 0.02, "HSE06": 0.02}}, "band_offset_shift_eV": {"r2SCAN": -0.08, "HSE06": -0.09}, "lowest_site_at_the_interface": {"relaxed_in": "r2SCAN", "place": "the interface", "sort": "as an interstitial", "height_over_the_boundary_A": -0.2, "neighbours": "3 Ga at 2.01 Å", "moment_muB": {"r2SCAN": 1.0}}, "partition_energy_eV": {"inside Al₀.₂₅Ga₀.₇₅N less inside GaN": {"r2SCAN": -0.02, "HSE06": -0.01}}, "band_offsets_eV": {"r2SCAN": {"clean": {"valence": -0.21, "conduction": 0.32}, "doped": {"valence": -0.29, "conduction": 0.24}}, "HSE06": {"clean": {"valence": -0.21, "conduction": 0.3}, "doped": {"valence": -0.3, "conduction": 0.21}}}, "sites": [{"relaxed_in": "r2SCAN", "place": "the interior of GaN", "sort": "as an interstitial", "height_over_the_boundary_A": -13.1, "neighbours": "3 Ga at 2.01 Å", "moment_muB": {"r2SCAN": 1.0}, "counts_as_the_interface": false, "energy_eV": {"r2SCAN": 0.0}}, {"relaxed_in": "r2SCAN", "place": "the interior of GaN", "sort": "as an interstitial", "height_over_the_boundary_A": -10.5, "neighbours": "3 Ga at 2.01 Å", "moment_muB": {"r2SCAN": 1.0}, "counts_as_the_interface": false, "energy_eV": {"r2SCAN": 0.0, "HSE06": 0.0}}, {"relaxed_in": "r2SCAN", "place": "the interface", "sort": "as an interstitial", "height_over_the_boundary_A": -2.3, "neighbours": "1 N at 1.02 Å and 1 Ga at 1.83 Å", "counts_as_the_interface": true, "energy_eV": {"r2SCAN": 0.07}, "band_offset_shift_eV": {"r2SCAN": null}}, {"relaxed_in": "r2SCAN", "place": "the interface", "sort": "as an interstitial", "height_over_the_boundary_A": -2.2, "neighbours": "1 N at 1.06 Å and 1 Ga at 1.78 Å", "moment_muB": {"r2SCAN": 0.8}, "counts_as_the_interface": true, "energy_eV": {"r2SCAN": 0.01, "HSE06": 0.0}, "band_offset_shift_eV": {"r2SCAN": null, "HSE06": null}}, {"relaxed_in": "r2SCAN", "place": "the interface", "sort": "as an interstitial", "height_over_the_boundary_A": -0.2, "neighbours": "3 Ga at 2.01 Å", "moment_muB": {"r2SCAN": 1.0}, "counts_as_the_interface": true, "energy_eV": {"r2SCAN": 0.0, "HSE06": 0.0}, "band_offset_shift_eV": {"r2SCAN": -0.08, "HSE06": -0.09}}, {"relaxed_in": "r2SCAN", "place": "the interface", "sort": "as an interstitial", "height_over_the_boundary_A": -0.1, "neighbours": "3 Ga at 2.01 to 2.02 Å", "moment_muB": {"r2SCAN": 1.0}, "counts_as_the_interface": true, "energy_eV": {"r2SCAN": 0.02}, "band_offset_shift_eV": {"r2SCAN": -0.1}}, {"relaxed_in": "r2SCAN", "place": "the interior of Al₀.₂₅Ga₀.₇₅N", "sort": "as an interstitial", "height_over_the_boundary_A": 10.1, "neighbours": "3 Ga at 2.01 Å", "moment_muB": {"r2SCAN": 1.0}, "counts_as_the_interface": false, "energy_eV": {"r2SCAN": -0.02, "HSE06": -0.02}}, {"relaxed_in": "r2SCAN", "place": "the interior of Al₀.₂₅Ga₀.₇₅N", "sort": "as an interstitial", "height_over_the_boundary_A": 12.7, "neighbours": "1 Al at 1.96 Å and 2 Ga at 2.02 to 2.03 Å", "moment_muB": {"r2SCAN": 1.0}, "counts_as_the_interface": false, "energy_eV": {"r2SCAN": -0.01}}], "change_in_an_electrons_potential_energy": {"about": "In r²SCAN, with the dopant on that lowest site: the median over the other atoms in slices of 4 Å, against the deep atoms of GaN.", "height_over_the_boundary_A": [-22, -18, -14, -10, -6, -2, 2, 6, 10, 14, 18, 22], "eV": [-0.02, -0.01, -0.01, 0.0, 0.01, 0.02, -0.05, -0.04, -0.03, -0.03, -0.02, -0.02]}, "why_null": ["For a shift in sites: the doped cell has a partly filled band or bent bands, so that the shift depends on where it's read."], "structures": {"about": "Cartesian positions in Å, both relaxed in r²SCAN. The doped one has the lowest site at the interface, and began with the dopant in a hole of the clean one. Atoms count from 1.", "cell": [[6.3656, 0.0, 0.0], [-3.1828, 5.5127, 0.0], [0.0, 0.0, 46.383]], "boundary_z": 23.05, "clean": ["N -0.001 1.840 0.713", "N -1.591 4.593 0.712", "N 3.182 1.838 0.668", "N 1.589 4.593 0.713", "Ga 1.595 0.922 1.338", "Ga 4.768 0.922 1.338", "Ga -0.001 3.675 1.350", "Ga 3.181 3.670 1.338", "N 1.592 0.920 3.293", "N 4.771 0.920 3.293", "N -0.001 3.675 3.301", "N 3.181 3.673 3.293", "Ga -0.001 1.837 3.931", "Ga -1.594 4.595 3.931", "Ga 3.181 1.838 3.934", "Ga 1.591 4.595 3.931", "N -0.001 1.837 5.886", "N -1.593 4.594 5.886", "N 3.181 1.838 5.888", "N 1.591 4.594 5.886", "Ga 1.590 0.919 6.523", "Ga 4.773 0.919 6.524", "Ga -0.001 3.675 6.521", "Ga 3.181 3.676 6.523", "N 1.590 0.919 8.478", "N 4.773 0.919 8.478", "N -0.002 3.675 8.477", "N 3.181 3.675 8.478", "Ga -0.001 1.838 9.114", "Ga -1.593 4.594 9.114", "Ga 3.181 1.838 9.114", "Ga 1.590 4.594 9.114", "N -0.001 1.838 11.069", "N -1.593 4.594 11.069", "N 3.182 1.838 11.069", "N 1.590 4.594 11.069", "Ga 1.590 0.919 11.705", "Ga 4.773 0.919 11.706", "Ga -0.002 3.675 11.706", "Ga 3.181 3.675 11.705", "N 1.590 0.919 13.660", "N 4.773 0.919 13.660", "N -0.001 3.676 13.660", "N 3.181 3.676 13.660", "Ga -0.001 1.838 14.297", "Ga -1.593 4.594 14.297", "Ga 3.182 1.838 14.297", "Ga 1.590 4.594 14.297", "N -0.001 1.838 16.252", "N -1.592 4.594 16.251", "N 3.181 1.838 16.251", "N 1.590 4.594 16.252", "Ga 1.590 0.919 16.888", "Ga 4.773 0.919 16.888", "Ga -0.001 3.676 16.890", "Ga 3.181 3.676 16.888", "N 1.590 0.919 18.842", "N 4.773 0.919 18.842", "N -0.001 3.676 18.845", "N 3.181 3.676 18.842", "Ga -0.001 1.837 19.480", "Ga -1.594 4.595 19.480", "Ga 3.181 1.838 19.478", "Ga 1.591 4.595 19.480", "N -0.001 1.835 21.436", "N -1.595 4.596 21.436", "N 3.181 1.838 21.430", "N 1.593 4.596 21.436", "Ga 1.592 0.920 22.075", "Ga 4.771 0.920 22.074", "Ga -0.001 3.675 22.064", "Ga 3.182 3.674 22.075", "N 1.621 0.937 24.034", "N 4.742 0.937 24.034", "N -0.001 3.675 24.010", "N 3.182 3.640 24.034", "Ga -0.001 1.838 24.651", "Ga -1.592 4.594 24.651", "Al 3.182 1.838 24.638", "Ga 1.590 4.594 24.651", "N 0.000 1.873 26.607", "N -1.561 4.576 26.607", "N 3.182 1.838 26.532", "N 1.560 4.576 26.607", "Ga 1.597 0.923 27.211", "Ga 4.767 0.923 27.212", "Al 0.000 3.675 27.207", "Ga 3.182 3.668 27.211", "N 1.624 0.938 29.168", "N 4.741 0.938 29.168", "N 0.000 3.675 29.098", "N 3.182 3.637 29.168", "Ga 0.000 1.844 29.773", "Ga -1.586 4.591 29.772", "Al 3.183 1.838 29.773", "Ga 1.586 4.591 29.773", "N 0.000 1.875 31.730", "N -1.559 4.575 31.729", "N 3.183 1.838 31.663", "N 1.559 4.575 31.730", "Ga 1.597 0.922 32.336", "Ga 4.769 0.922 32.336", "Al 0.000 3.675 32.334", "Ga 3.183 3.669 32.336", "N 1.624 0.938 34.292", "N 4.742 0.938 34.292", "N 0.000 3.675 34.224", "N 3.183 3.638 34.292", "Ga 0.000 1.844 34.898", "Ga -1.586 4.591 34.898", "Al 3.183 1.838 34.897", "Ga 1.586 4.591 34.898", "N 0.000 1.876 36.855", "N -1.559 4.575 36.855", "N 3.183 1.838 36.787", "N 1.559 4.575 36.855", "Ga 1.596 0.922 37.460", "Ga 4.769 0.922 37.460", "Al 0.000 3.675 37.459", "Ga 3.182 3.669 37.460", "N 1.623 0.938 39.417", "N 4.742 0.938 39.417", "N 0.000 3.676 39.350", "N 3.182 3.638 39.417", "Ga 0.000 1.844 40.023", "Ga -1.586 4.591 40.023", "Al 3.182 1.838 40.020", "Ga 1.586 4.591 40.023", "N -0.001 1.876 41.980", "N -1.559 4.575 41.980", "N 3.182 1.838 41.909", "N 1.558 4.575 41.980", "Ga 1.597 0.923 42.584", "Ga 4.767 0.923 42.584", "Al -0.001 3.675 42.585", "Ga 3.182 3.668 42.584", "N 1.625 0.939 44.540", "N 4.738 0.939 44.540", "N -0.001 3.675 44.478", "N 3.182 3.635 44.540", "Ga -0.001 1.842 45.144", "Ga -1.589 4.592 45.143", "Al 3.182 1.838 45.152", "Ga 1.587 4.592 45.144"], "doped": ["N -0.002 1.838 0.712", "N -1.591 4.591 0.712", "N 3.181 1.836 0.667", "N 1.588 4.591 0.712", "Ga 1.595 0.920 1.337", "Ga 4.767 0.920 1.337", "Ga -0.002 3.673 1.348", "Ga 3.181 3.667 1.337", "N 1.592 0.918 3.291", "N 4.771 0.918 3.291", "N -0.001 3.673 3.298", "N 3.181 3.671 3.291", "Ga -0.001 1.834 3.928", "Ga -1.594 4.593 3.928", "Ga 3.181 1.836 3.931", "Ga 1.591 4.593 3.928", "N -0.001 1.835 5.882", "N -1.593 4.592 5.882", "N 3.182 1.836 5.884", "N 1.591 4.592 5.882", "Ga 1.590 0.917 6.519", "Ga 4.774 0.917 6.519", "Ga -0.001 3.673 6.517", "Ga 3.182 3.674 6.519", "N 1.591 0.917 8.472", "N 4.774 0.917 8.472", "N 0.000 3.673 8.471", "N 3.182 3.673 8.472", "Ga 0.000 1.836 9.108", "Ga -1.591 4.592 9.107", "Ga 3.183 1.836 9.107", "Ga 1.591 4.592 9.108", "N 0.000 1.836 11.061", "N -1.591 4.592 11.061", "N 3.183 1.836 11.061", "N 1.592 4.592 11.061", "Ga 1.592 0.917 11.697", "Ga 4.775 0.917 11.697", "Ga 0.000 3.673 11.697", "Ga 3.183 3.673 11.697", "N 1.593 0.917 13.650", "N 4.775 0.917 13.650", "N 0.001 3.674 13.651", "N 3.184 3.673 13.650", "Ga 0.001 1.835 14.286", "Ga -1.591 4.593 14.286", "Ga 3.184 1.836 14.286", "Ga 1.593 4.593 14.286", "N 0.002 1.835 16.240", "N -1.591 4.593 16.239", "N 3.185 1.836 16.239", "N 1.594 4.593 16.239", "Ga 1.594 0.918 16.877", "Ga 4.775 0.918 16.877", "Ga 0.002 3.674 16.870", "Ga 3.185 3.673 16.877", "N 1.595 0.919 18.831", "N 4.775 0.919 18.831", "N 0.003 3.674 18.820", "N 3.185 3.673 18.831", "Ga 0.003 1.839 19.461", "Ga -1.587 4.592 19.461", "Ga 3.185 1.837 19.475", "Ga 1.592 4.592 19.461", "N 0.003 1.853 21.410", "N -1.574 4.585 21.410", "N 3.186 1.837 21.434", "N 1.581 4.585 21.410", "Ga 1.590 0.915 22.072", "Ga 4.782 0.916 22.071", "Ga 0.003 3.675 22.057", "Ga 3.186 3.680 22.072", "N 1.637 0.943 24.060", "N 4.734 0.943 24.060", "N 0.003 3.675 24.012", "N 3.186 3.625 24.060", "Ga 0.003 1.842 24.667", "Ga -1.584 4.591 24.667", "Al 3.186 1.837 24.666", "Ga 1.591 4.591 24.666", "N 0.002 1.874 26.622", "N -1.557 4.575 26.622", "N 3.185 1.837 26.557", "N 1.562 4.575 26.622", "Ga 1.599 0.921 27.228", "Ga 4.771 0.921 27.228", "Al 0.002 3.675 27.225", "Ga 3.185 3.668 27.227", "N 1.625 0.937 29.183", "N 4.743 0.937 29.183", "N 0.001 3.674 29.114", "N 3.184 3.637 29.183", "Ga 0.001 1.843 29.787", "Ga -1.585 4.590 29.787", "Al 3.184 1.837 29.786", "Ga 1.587 4.590 29.787", "N 0.000 1.874 31.742", "N -1.558 4.574 31.742", "N 3.183 1.836 31.675", "N 1.559 4.574 31.742", "Ga 1.597 0.921 32.347", "Ga 4.769 0.921 32.347", "Al 0.000 3.674 32.346", "Ga 3.183 3.668 32.347", "N 1.624 0.936 34.302", "N 4.741 0.936 34.302", "N 0.000 3.674 34.235", "N 3.183 3.636 34.302", "Ga 0.000 1.842 34.907", "Ga -1.586 4.589 34.907", "Al 3.182 1.836 34.906", "Ga 1.586 4.589 34.907", "N -0.001 1.874 36.862", "N -1.559 4.574 36.862", "N 3.182 1.836 36.795", "N 1.558 4.574 36.862", "Ga 1.596 0.920 37.467", "Ga 4.768 0.920 37.467", "Al -0.001 3.674 37.466", "Ga 3.182 3.668 37.467", "N 1.623 0.936 39.422", "N 4.741 0.936 39.422", "N -0.001 3.673 39.355", "N 3.182 3.636 39.422", "Ga -0.001 1.842 40.027", "Ga -1.587 4.589 40.027", "Al 3.182 1.836 40.024", "Ga 1.585 4.589 40.027", "N -0.002 1.874 41.983", "N -1.560 4.573 41.983", "N 3.181 1.836 41.912", "N 1.557 4.573 41.983", "Ga 1.596 0.921 42.587", "Ga 4.766 0.921 42.587", "Al -0.001 3.673 42.588", "Ga 3.181 3.666 42.587", "N 1.625 0.937 44.542", "N 4.738 0.937 44.541", "N -0.002 3.673 44.479", "N 3.181 3.633 44.541", "Ga -0.002 1.840 45.144", "Ga -1.589 4.590 45.144", "Al 3.181 1.836 45.153", "Ga 1.586 4.590 45.144", "H 6.368 -0.001 22.897"]}, "notes_on_the_results": {"warnings": ["The lowest site is interstitial or distorted, so its shift may be mostly its own dipole's, which a like site that points the other way would reverse."]}, "run_times": ["r²SCAN relaxation in our DFT code, 37 runs (144 to 145 atoms): 77 to 906 s each on 16 vCPUs (AMD EPYC).", "search of the dopant's sites with the learned potential PET-MAD (144 atoms): 383 s on 16 vCPUs (Intel Xeon).", "r²SCAN single point in our DFT code, 7 runs (145 atoms): 355 to 545 s each on 60 vCPUs (AMD EPYC, Intel Xeon).", "r²SCAN single point in our DFT code, 14 runs (144 to 145 atoms): 50 to 512 s each on 16 vCPUs (AMD EPYC).", "run in our DFT code that needed a larger machine (144 atoms): 211 s on 16 vCPUs (AMD EPYC).", "HSE06 single point in our DFT code, 5 runs (144 to 145 atoms): 93 to 403 s each on 60 vCPUs (AMD EPYC, Intel Xeon).", "HSE06 single point in our DFT code (144 atoms): 199 s on 16 vCPUs (AMD EPYC).", "HSE06 single point in our DFT code, 4 runs (145 atoms): 179 to 419 s each on 32 vCPUs (AMD EPYC).", "r²SCAN band edges of a bulk crystal in our DFT code, 4 runs (4 to 16 atoms): 6 to 23 s each on 16 vCPUs (AMD EPYC).", "HSE06 band edges of a bulk crystal in our DFT code, 2 runs (4 to 16 atoms): 10 to 40 s each on 16 vCPUs (AMD EPYC)."]}